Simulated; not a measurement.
{"formula": "K3VSi2O7", "space_group": "Cmcm", "property": "band gap", "method": {"name": "HSE06, without phonons or spin–orbit coupling", "program": "dft", "known_error": "In our tests on seven magnetic oxides of Ti or V, HSE06's gap was 0.9 to 2.2 eV wider than the measured one."}, "notes": ["Whether the gap is direct is judged in the zone of the magnetic cell, which is twice as large as the crystal's primitive cell and folds its bands.", "Excitations within a partly filled d shell can absorb light far below this gap.", "The remaining notes are on the crystal's structure and ground state.", "r²SCAN+U can choose the wrong magnetic order, or give one to a crystal that really has none.", "With a U, an order of the d orbitals can distort a crystal far more than it really does."], "structure": {"cell": {"a": 5.48, "b": 9.649, "c": 13.459}, "sites": [["K", "4c", 0, 0.007, 0.25], ["K", "8f", 0, 0.3351, 0.0949], ["V", "4a", 0, 0, 0], ["Si", "8f", 0, 0.3345, 0.6272], ["O", "4c", 0, 0.6464, 0.25], ["O", "8f", 0, 0.1722, 0.5994], ["O", "16h", 0.2425, 0.4124, 0.5862]], "relaxed_in": "r²SCAN+U (U = 1 eV on V)", "starting_structure": "a guess, made by putting other elements into another crystal's structure, and relaxing or resizing it with learned potentials"}, "values": {"band_gap_eV": 3.1, "gap_type": "direct", "least_direct_gap_eV": 3.1, "sizes_of_the_largest_moments_within_atomic_spheres_μB": {"V": 1.57}}, "ground_state": {"method": "r²SCAN+U", "program": "dft", "energy_above_hull_meV_per_atom": 0, "band_gap_eV": 1.46, "magnetic_order": "antiferromagnetic"}, "notes_on_the_results": {"notes": ["The remaining notes are on the crystal's structure and ground state.", "The crystal's relaxation began in space group P6_3/mmc with 26 atoms in the primitive cell, and didn't keep that symmetry."]}, "run_times": {"this_property": ["HSE06 single point with band energies (52 atoms, 18 k-points, bands at 6 k-points, spin-polarised): 2.6 min on 32 vCPUs (Intel Xeon)."]}}